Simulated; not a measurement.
{"formula": "C30H20Co2N6O8", "space_group": "P-1", "property": "electric field gradients and quadrupole couplings", "method": {"name": "r²SCAN+rVV10", "program": "dft", "known_error": "In our tests on 74 crystals, none a known magnet or with a U, 83 quadrupole couplings lay typically 10% from the measured ones, but small ones can be far off, and in four salts with nearly degenerate d orbitals Fe's Mössbauer splittings were mostly 1.6 to 3 times too large."}, "notes": ["The gradients are for atoms at rest. Vzz is the tensor's principal value of largest size. A coupling is the size of eQVzz/h, for the isotope's tabulated quadrupole moment Q (Stone, IAEA, INDC(NDS)-0833, 2021). A site's number counts its element's sites in the structure's order.", "The gradients are those of the magnetic state, whose order, uneven filling of the orbitals or slight distortion can give a site a gradient or an asymmetry that the structure's symmetry forbids. Where it makes a site's atoms differ, the largest is given. An NQR line leaves out the hyperfine field of that order, which would split it.", "Our tests had no ²H, and no ¹⁴N in a molecule. Where water or a CH₃, NH₃ or NH₄ group turns, a measured coupling is an average, and can be far smaller.", "The remaining notes are on the crystal's structure and ground state.", "Without a U, the gap in r²SCAN+rVV10 of a compound with moments on an open d shell can be several times too narrow.", "r²SCAN+rVV10 can choose the wrong magnetic order, or give one to a crystal that really has none."], "caution": "Some of these results are doubtful; see the notes after them.", "values": {"sites": {"Co": {"Vzz_1e21_V_per_m2": 10.9, "asymmetry": 0.85, "Vzz_axis": "at 38° to its shortest bond (to O)", "isotope": "59Co", "quadrupole_coupling_size_MHz": 111, "highest_NQR_line_MHz": 22.0}, "C1": {"Vzz_1e21_V_per_m2": 3.52, "asymmetry": 0.28}, "C2": {"Vzz_1e21_V_per_m2": 3.59, "asymmetry": 0.19}, "C3": {"Vzz_1e21_V_per_m2": 2.65, "asymmetry": 0.27}, "C4": {"Vzz_1e21_V_per_m2": 2.68, "asymmetry": 0.06}, "C5": {"Vzz_1e21_V_per_m2": 3.51, "asymmetry": 0.2}, "C6": {"Vzz_1e21_V_per_m2": 3.8, "asymmetry": 0.05}, "C7": {"Vzz_1e21_V_per_m2": 2.77, "asymmetry": 0.25}, "C8": {"Vzz_1e21_V_per_m2": -2.17, "asymmetry": 0.44}, "C9": {"Vzz_1e21_V_per_m2": 2.73, "asymmetry": 0.06}, "C10": {"Vzz_1e21_V_per_m2": 3.26, "asymmetry": 0.06}, "C11": {"Vzz_1e21_V_per_m2": 3.07, "asymmetry": 0.83}, "C12": {"Vzz_1e21_V_per_m2": -1.88, "asymmetry": 0.95}, "C13": {"Vzz_1e21_V_per_m2": -2.75, "asymmetry": 0.12}, "C14": {"Vzz_1e21_V_per_m2": 2.34, "asymmetry": 0.39}, "C15": {"Vzz_1e21_V_per_m2": -1.85, "asymmetry": 0.05}, "O1": {"Vzz_1e21_V_per_m2": -13.1, "asymmetry": 0.61, "isotope": "17O", "quadrupole_coupling_size_MHz": 8.09, "highest_NQR_line_MHz": 2.28}, "O2": {"Vzz_1e21_V_per_m2": -11.2, "asymmetry": 0.6, "isotope": "17O", "quadrupole_coupling_size_MHz": 6.96, "highest_NQR_line_MHz": 1.97}, "O3": {"Vzz_1e21_V_per_m2": -14.1, "asymmetry": 0.48, "isotope": "17O", "quadrupole_coupling_size_MHz": 8.72, "highest_NQR_line_MHz": 2.51}, "O4": {"Vzz_1e21_V_per_m2": -11.4, "asymmetry": 0.52, "isotope": "17O", "quadrupole_coupling_size_MHz": 7.05, "highest_NQR_line_MHz": 2.02}, "N1": {"Vzz_1e21_V_per_m2": -5.45, "asymmetry": 0.57, "isotope": "14N", "quadrupole_coupling_size_MHz": 2.69, "highest_NQR_line_MHz": 2.41}, "N2": {"Vzz_1e21_V_per_m2": -6.91, "asymmetry": 0.08, "isotope": "14N", "quadrupole_coupling_size_MHz": 3.42, "highest_NQR_line_MHz": 2.63}, "N3": {"Vzz_1e21_V_per_m2": -7.15, "asymmetry": 0.07, "isotope": "14N", "quadrupole_coupling_size_MHz": 3.53, "highest_NQR_line_MHz": 2.71}, "H1": {"Vzz_1e21_V_per_m2": 2.86, "asymmetry": 0.05, "isotope": "2H", "quadrupole_coupling_size_MHz": 0.198, "highest_NQR_line_MHz": 0.15}, "H2": {"Vzz_1e21_V_per_m2": 2.85, "asymmetry": 0.07, "isotope": "2H", "quadrupole_coupling_size_MHz": 0.197, "highest_NQR_line_MHz": 0.151}, "H3": {"Vzz_1e21_V_per_m2": 2.86, "asymmetry": 0.04, "isotope": "2H", "quadrupole_coupling_size_MHz": 0.197, "highest_NQR_line_MHz": 0.15}, "H4": {"Vzz_1e21_V_per_m2": 2.98, "asymmetry": 0.08, "isotope": "2H", "quadrupole_coupling_size_MHz": 0.206, "highest_NQR_line_MHz": 0.159}, "H5": {"Vzz_1e21_V_per_m2": 2.67, "asymmetry": 0.06, "isotope": "2H", "quadrupole_coupling_size_MHz": 0.184, "highest_NQR_line_MHz": 0.141}, "H6": {"Vzz_1e21_V_per_m2": 2.74, "asymmetry": 0.1, "isotope": "2H", "quadrupole_coupling_size_MHz": 0.19, "highest_NQR_line_MHz": 0.147}, "H7": {"Vzz_1e21_V_per_m2": 2.77, "asymmetry": 0.08, "isotope": "2H", "quadrupole_coupling_size_MHz": 0.191, "highest_NQR_line_MHz": 0.147}, "H8": {"Vzz_1e21_V_per_m2": 2.88, "asymmetry": 0.05, "isotope": "2H", "quadrupole_coupling_size_MHz": 0.199, "highest_NQR_line_MHz": 0.152}, "H9": {"Vzz_1e21_V_per_m2": 2.79, "asymmetry": 0.09, "isotope": "2H", "quadrupole_coupling_size_MHz": 0.193, "highest_NQR_line_MHz": 0.149}, "H10": {"Vzz_1e21_V_per_m2": 2.96, "asymmetry": 0.07, "isotope": "2H", "quadrupole_coupling_size_MHz": 0.204, "highest_NQR_line_MHz": 0.157}}}, "structure": {"cell": {"a": 8.927, "b": 8.988, "c": 9.386, "alpha": 100.98, "beta": 109.62, "gamma": 107.91}, "sites": [["Co", "2i", 0.1703, 0.3242, 0.04], ["C", "2i", 0.0621, 0.0125, 0.0859], ["C", "2i", 0.102, 0.5733, 0.8846], ["C", "2i", 0.1757, 0.0257, 0.6856], ["C", "2i", 0.204, 0.9244, 0.5755], ["C", "2i", 0.2286, 0.7432, 0.9028], ["C", "2i", 0.2642, 0.3719, 0.522], ["C", "2i", 0.2937, 0.5015, 0.6491], ["C", "2i", 0.3177, 0.1256, 0.8314], ["C", "2i", 0.3692, 0.923, 0.6087], ["C", "2i", 0.3939, 0.3152, 0.5295], ["C", "2i", 0.4473, 0.603, 0.3386], ["C", "2i", 0.4545, 0.5734, 0.7811], ["C", "2i", 0.4816, 0.1194, 0.8647], ["C", "2i", 0.4887, 0.9803, 0.2464], ["C", "2i", 0.4937, 0.2975, 0.0702], ["O", "2i", 0.0516, 0.4438, 0.1462], ["O", "2i", 0.0516, 0.8849, 0.1255], ["O", "2i", 0.1611, 0.4644, 0.8944], ["O", "2i", 0.165, 0.1581, 0.172], ["N", "2i", 0.3304, 0.238, 0.961], ["N", "2i", 0.4099, 0.7723, 0.9817], ["N", "2i", 0.4164, 0.4761, 0.2171], ["H", "2i", 0.0492, 0.0278, 0.6621], ["H", "2i", 0.0982, 0.8449, 0.4603], ["H", "2i", 0.1417, 0.3151, 0.4165], ["H", "2i", 0.1926, 0.5446, 0.6451], ["H", "2i", 0.2001, 0.7587, 0.7852], ["H", "2i", 0.2062, 0.838, 0.9731], ["H", "2i", 0.3373, 0.6352, 0.3272], ["H", "2i", 0.3714, 0.213, 0.4317], ["H", "2i", 0.3617, 0.9814, 0.224], ["H", "2i", 0.3863, 0.8454, 0.5174]], "relaxed_in": "r²SCAN+rVV10", "starting_structure": "a measured one from the Crystallography Open Database"}, "ground_state": {"method": "r²SCAN+rVV10", "program": "dft", "energy_above_hull_meV_per_atom": 195, "magnetic_order": "antiferromagnetic"}, "notes_on_the_results": {"notes": ["By Löwdin's projections, Co's d orbitals hold 7.24 electrons, and dxy + dx²−y² − (dxz + dyz)/2 − dz² is +0.41, with z along the axis of Vzz. These counts move charge from anions to cations, so they compare only between sites with like neighbours, and to about 0.03 electron. A positive imbalance makes Vzz more positive, but uneven p orbitals, which aren't counted, often outweigh it.", "Where the asymmetry is near 1, Vzz's sign and axis say little."]}, "run_times": {"this_property": ["r²SCAN+rVV10 single point with electric field gradients (66 atoms, 80 k-points, spin-polarised): 6.2 min on 16 vCPUs (AMD EPYC).", "r²SCAN+rVV10 single point (66 atoms, 80 k-points, spin-polarised): 6.2 min on 16 vCPUs (AMD EPYC).", "Together these used 3.3 vCPU-hours."]}}